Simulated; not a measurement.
{"formula": "Co15O28", "space_group": "P-1", "property": "refractive index and optical absorption", "method": {"name": "r²SCAN+U by independent particles, moved to HSE06's gap, without excitons, local fields, phonons or spin–orbit coupling", "program": "dft", "known_error": "We have no test on magnets, and in our tests on 54 other crystals with direct gaps over 1.2 eV, it missed the refractive index measured below the gap by 3% on average."}, "notes": ["In a magnet one shift for all transitions is crude, and those within an ion's own shell, which colour many such crystals, are missing.", "The onsets share the error of HSE06's gap. In our tests on 44 magnetic insulators of 3d metals, HSE06 missed the measured gap, mostly an edge of absorption, by 0.7 eV on average, and was usually too wide.", "The remaining notes are on the crystal's structure and ground state.", "In our tests on oxides, the gap in r²SCAN with a U missed measured ones by 0.5 eV on average, and was about as often too wide as too narrow.", "r²SCAN+U can choose the wrong magnetic order, or give one to a crystal that really has none."], "caution": "Some of these results are doubtful; see the notes after them.", "values": {"refractive_index_at_long_wavelengths": 2.79, "electronic_permittivity": 7.77, "refractive_index_at_589_nm": 3.41, "refractive_index_at_589_nm_by_polarisation": {"at 52° from a": 2.58, "at 40° from a": 3.65, "at 36° from c": 3.87}, "birefringence_at_long_wavelengths": 0.704, "birefringence_at_589_nm": 1.289, "abbe_number": null, "onset_of_direct_absorption_at_1_per_μm_eV": 2.08, "onset_above_band_gap_eV": 0.02, "onset_of_direct_absorption_at_10_per_μm_eV": 2.49, "direct_absorption_at_589_nm_per_μm": 2.1, "efficiency_of_an_ideal_solar_cell_0.5_μm_thick_by_direct_absorption_percent": 20.9}, "structure": {"cell": {"a": 7.39, "b": 8.167, "c": 8.44, "alpha": 104.95, "beta": 104.64, "gamma": 104.3}, "sites": [["Co", "1a", 0, 0, 0], ["Co", "1c", 0, 0.5, 0], ["Co", "1f", 0.5, 0, 0.5], ["Co", "2i", 0.0829, 0.7233, 0.7841], ["Co", "2i", 0.1419, 0.4275, 0.5703], ["Co", "2i", 0.2123, 0.1411, 0.3556], ["Co", "2i", 0.2958, 0.8648, 0.1409], ["Co", "2i", 0.3651, 0.5762, 0.9266], ["Co", "2i", 0.4263, 0.2868, 0.7141], ["O", "2i", 0.0271, 0.7704, 0.9944], ["O", "2i", 0.0532, 0.9451, 0.7923], ["O", "2i", 0.091, 0.496, 0.7867], ["O", "2i", 0.1247, 0.6539, 0.5736], ["O", "2i", 0.1629, 0.2032, 0.5662], ["O", "2i", 0.185, 0.3638, 0.3597], ["O", "2i", 0.2383, 0.9176, 0.3489], ["O", "2i", 0.2634, 0.0853, 0.1454], ["O", "2i", 0.2993, 0.6335, 0.1337], ["O", "2i", 0.343, 0.8047, 0.9319], ["O", "2i", 0.3758, 0.3461, 0.919], ["O", "2i", 0.405, 0.5077, 0.7117], ["O", "2i", 0.4465, 0.0597, 0.7091], ["O", "2i", 0.4744, 0.223, 0.5015]], "relaxed_in": "r²SCAN+U (U = 2.3 eV on Co)", "starting_structure": "a calculated one from the Materials Project"}, "ground_state": {"method": "r²SCAN+U", "program": "dft", "energy_above_hull_meV_per_atom": 181, "magnetic_order": "antiferromagnetic"}, "notes_on_the_results": {"notes": ["Every transition is moved up by 0.90 eV, which makes the least direct gap 2.05 eV, as in HSE06. That is also its band gap. The calculated cell, of 86 atoms, is nearly 28 copies of a smaller one, whose bands it folds together, so the least direct gap here may be an indirect gap of that smaller cell.", "The transition across r²SCAN+U's least direct gap is forbidden or nearly so: its Kane energy 2|p|²/m is under 0.01 eV. The first transition at that point whose mean Kane energy is 1 eV or more lies 1.48 eV higher.", "Some polarisation reaches 1 per μm at 2.05 eV, and at 2.20 eV all of them do, a spread of 0.15 eV. The first polarisation lies at 39° from c and the last at 51° from a, 76° apart.", "Up to 9 eV, the mean ε₂, smoothed by 0.1 eV, has a peak of 10 at 4.9 eV.", "Light of 589 nm lies above the direct gap, so the index there is the real part of a complex one, which we haven't tested and which can change fast with the wavelength. The mean index rises by 0.4594 from 656 to 486 nm, for an Abbe number of 5.3, which doesn't count, since the crystal absorbs at or near those wavelengths.", "Sunlight (AM1.5G) offers 13.4 mA/cm² above the band gap of 2.05 eV, of which a film 500 nm thick on a mirror, with no reflection at its front, absorbs 13.0. With only the radiative loss of a perfect absorber with that gap, a film's efficiency would be 20.9%."]}, "run_times": {"this_property": ["HSE06 single point with band energies (86 atoms, 6 k-points, bands at 3 k-points, spin-polarised): 5.3 min on 32 vCPUs (Intel Xeon).", "r²SCAN+U single point with independent-particle optics (86 atoms, 48 k-points, 24-point k-mesh for the optics, 786 bands, k·p interpolation between the k-points, spin-polarised): 33 min on 16 vCPUs (Intel Xeon).", "r²SCAN+U single point with independent-particle optics (86 atoms, 48 k-points, 1 k-point for the optics, 253 empty bands, spin-polarised): 28 min on 32 vCPUs (Intel Xeon).", "Together these used 27 vCPU-hours."]}}